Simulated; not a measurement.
{"formula": "Dy2Mo2O7", "space_group": "I4_1/a", "property": "magnetic ordering temperature, exchange couplings and magnons", "method": {"name": "r²SCAN+U (U = 2.7 eV on Mo) fit to collinear orders' energies, with a classical Monte Carlo", "program": "Our DFT code and UppASD 6.0.2", "known_error": "On oxides and fluorides with a U it was mostly too low, and came within a quarter of the measured ordering temperature for 7 of 9 in our first test but only 1 of 11 in a second, where it gave 0.1 to 2 times the measured one, and it was far too high for a ferromagnetic iodide."}, "notes": ["The couplings are from the energies of collinear orders, with the relaxed crystal held. 14 runs were made, in cells of up to 44 atoms. The k-meshes have 32 to 64 points.", "The Curie–Weiss temperature is much rougher than an ordering temperature, and can have the wrong sign where couplings compete.", "A coupling's neighbours are the number of such pairs that an atom of its first site has, on average.", "With the same couplings, quantum spins S would have mean-field and Curie–Weiss temperatures (S + 1)/S times as large as these classical ones.", "With a U the couplings and magnons may still be too strong. Classical spins order too low, which can hide that in the temperature.", "The remaining notes are on the crystal's structure and ground state.", "Dy is calculated as trivalent, with its 4f electrons held in the core, so their moment and levels are left out. Its PAW file is pslibrary's, regenerated with an added f projector that was set by agreement with VASP.", "The gap in r²SCAN+U may be too narrow, but a U on Mo or W can also open a gap in a crystal that is really a metal.", "r²SCAN+U can choose the wrong magnetic order, or give one to a crystal that really has none.", "With a U, an order of the d orbitals can distort a crystal far more than it really does."], "structure": {"origin_choice": 2, "cell": {"a": 7.279, "c": 10.265}, "sites": [["Dy", "8c", 0, 0, 0], ["Mo", "8d", 0, 0, 0.5], ["O", "4a", 0, 0.25, 0.125], ["O", "8e", 0, 0.25, 0.4124], ["O", "16f", 0.211, 0.0335, 0.633]], "relaxed_in": "r²SCAN+U (U = 2.7 eV on Mo)", "starting_structure": "a calculated one from the Materials Project"}, "values": {"curie_temperature_without_4f_moments_K": 116, "mean_field_temperature_without_4f_moments_K": 177, "curie_weiss_temperature_without_4f_moments_K": 177, "model_keeps_the_order": true, "magnon_bandwidth_meV": 66, "spin_wave_stiffness_meV_Å2": 100, "exchange_stiffness_pJ_per_m": 1.2, "mean_spins_with_what_they_induce_μB": {"Mo": 2.0}, "chief_couplings": [{"pair": "Mo–Mo", "distance_Å": 3.64, "neighbours": 4, "J_meV": 8.4}, {"pair": "Mo–Mo", "distance_Å": 3.64, "neighbours": 2, "J_meV": 6.1}, {"pair": "Mo–Mo", "distance_Å": 6.3, "neighbours": 4, "J_meV": -0.2}, {"pair": "Mo–Mo", "distance_Å": 6.3, "neighbours": 4, "J_meV": 0.2}]}, "ground_state": {"method": "r²SCAN+U", "program": "our DFT code", "energy_above_hull_meV_per_atom": 0, "magnetic_order_without_4f_moments": "ferromagnetic"}, "notes_on_the_results": {"notes": ["They are fitted to E = −Σ J e·e over pairs of unit vectors, so a positive J favours parallel spins. There are 7 couplings, out to 7.3 Å, which take in those of longer bonds. Of the couplings, 3 are too small to tell from none, and taken as none. The fit misses the energies by 0.13 meV per spin, where those energies span 33 meV per spin. The 4f spins of Dy are left out, since those electrons are held in the core. So these results are for the other spins alone. In the real crystal the 4f spins couple to those, which can change the order, its temperature and its magnons, most where the other spins' own couplings are weak.", "All of one atom's couplings add up to: Mo +45.8 meV.", "In the model this order is stable against every small turn, so no spiral, canting or other order lies lower.", "The magnons are from linear spin-wave theory without anisotropy. Their stiffness is the geometric mean of three principal values that run from 92 to 120 meV Å².", "The remaining notes are on the crystal's structure and ground state.", "The crystal's relaxation began in space group Fd-3m with 22 atoms in the primitive cell, and didn't keep that symmetry.", "The gap depends on the magnetic order: on the k-points of the final runs in r²SCAN+U, an order with opposed spins at +9.0 meV per Mo has a gap about 0.3 eV wider than the given order's."]}, "run_times": {"this_property": ["Our DFT code, r²SCAN+U single point, 13 runs (spin-polarised): from 18 s (22 atoms, 4×4×4 k-mesh) to 2.5 min (44 atoms, 32 k-points) on 16 vCPUs, summing to 12 min.", "Our DFT code, r²SCAN+U single point (22 atoms, 4×4×4 k-mesh, spin-polarised): 22 s on 4 vCPUs (AMD EPYC).", "UppASD, classical Heisenberg Monte Carlo temperature scan with the model's ground state and spin waves (4 spins and 28 couplings per cell, supercells of some thousands of spins): 18 s on 16 vCPUs (AMD EPYC).", "Together these used 3.2 vCPU-hours."]}}